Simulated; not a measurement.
{"property": "how strain changes a point defect's energies", "host": "fcc Cu", "formula": "Cu", "defect": "Zr on a site of Cu", "symbol": "Zr_Cu", "method": "Plane-wave PAW DFT, in a supercell of 108 sites with 6×6×6 k-points, Methfessel–Paxton smearing of 0.2 eV and the defect's own symmetry, at 0 K and without vibrations, dispersion or spin–orbit coupling. It started on that site and was rattled and relaxed, and no other site was searched. PBEsol relaxed the atoms to 0.005 eV/Å without strain, and to 0.01 at each strain of the series. r²SCAN and RPBE each moved the atoms again, without strain. Each method has its own lattice and elastic constants, and its cutoff's middle is 390 eV in PBEsol, 450 eV in r²SCAN and 390 eV in RPBE. Each relaxed cell was searched for lower electronic states of that symmetry. A strained one starts from the unstrained structure and magnetic order, so another form may come lower under strain. Dipoles come from the stress less the perfect supercell's, averaged over the defect's own symmetry.", "known_error": "On about 4×4×4 k-points the main method (PBEsol, or RPBE in Fe, Co and Ni) missed 63 measured volumes of solutes and vacancies in elemental metals by just over 25% of their mean size on average, with every clear sign right, which narrowly fails a mark that was set beforehand. It was worst in iron and for both vacancies that were checked, whose contractions came out about twice the measured ones. No compound was checked. The series' departures from straight lines depend on the k-mesh, and are unsure.", "definitions": "Strain and stress are positive in tension. The conventional cell's a lies along x and its b in the plane of x and y, and tensors are listed as xx, yy, zz, yz, xz and xy. The elastic dipole is minus the formation energy's slope in the strain, with the atoms' chemical potentials fixed. The relaxation volume is that energy's slope in the pressure, where 1 Å³ is 6.24 meV/GPa. It's the crystal's change of volume at a fixed number of sites. An atom's listed neighbours are only its nearest, and may leave out bonds that are over about a tenth longer. Under biaxial strain the crystal is a film on the named plane with a free face, and under uniaxial stress a bar along the named direction with free sides, both by linear elasticity.", "notes": [], "host_crystal": {"space_group": "Fm-3m", "a_b_c_Å": {"PBEsol": [3.563, 3.563, 3.563], "r²SCAN": [3.576, 3.576, 3.576], "RPBE": [3.673, 3.673, 3.673]}, "volume_per_atom_Å3": {"PBEsol": 11.31, "r²SCAN": 11.43, "RPBE": 12.39}, "bulk_modulus_GPa": {"PBEsol": 168, "r²SCAN": 163, "RPBE": 124}, "elastic_constants_in_PBEsol_GPa": {"C11": 210, "C12": 148, "C44": 93}}, "structure_in_PBEsol": {"point_group_within_0.04_Å": "m-3m", "in_words": "One Zr has 12 Cu at 2.62 Å, and lies on a site of Cu, which in the perfect crystal has 12 neighbours at a mean 2.52 Å.", "nearest_atoms_Å": ["Zr 0.00 0.00 0.00", "Cu 1.85 1.85 0.00", "Cu 1.85 0.00 1.85", "Cu 1.85 0.00 -1.85", "Cu -1.85 1.85 0.00", "Cu -1.85 -1.85 0.00", "Cu 0.00 -1.85 -1.85", "Cu -1.85 0.00 1.85", "Cu 0.00 1.85 1.85", "Cu 0.00 -1.85 1.85", "Cu 1.85 -1.85 0.00", "Cu -1.85 0.00 -1.85", "Cu 0.00 1.85 -1.85"]}, "Bader_charges_and_volumes_in_PBEsol": "Zr +1.38 e and 12.7 Å³", "elastic_dipole_eV": {"PBEsol": [11.8, 11.8, 11.8, 0.0, 0.0, 0.0], "r²SCAN": [12.1, 12.1, 12.1, 0.0, 0.0, 0.0], "RPBE": [9.2, 9.2, 9.2, 0.0, 0.0, 0.0]}, "relaxation_volume_Å3": {"PBEsol": 11.2, "r²SCAN": 11.9, "RPBE": 11.9}, "slopes_of_the_formation_energy": {"meV_per_%_of_biaxial_strain": {"(1 1 1)": {"PBEsol": -150, "r²SCAN": -155, "RPBE": -121}}, "meV_per_%_of_strain_under_uniaxial_stress": {"[1 0 0]": {"PBEsol": -20, "r²SCAN": -20, "RPBE": -17}}}, "agreement_of_the_methods": "Each of the defect's volumes and slopes has 3 methods. Of the 3 that aren't close to zero, they agree on every sign, and their range is a median 15% of the largest size. With PBEsol on 8×8×8 k-points, the relaxation volume of the defect is 11.2 Å³ against 11.2, which differs by 0% of the host's volume per atom. Its dipole's components change by up to 0.0 eV and its principal values by 0.0, of at most 11.8.", "series_in_PBEsol": {"hydrostatic_pressure": {"volume_change_%": [-1.5, 0.0, 1.5], "pressure_GPa": [2.62, 0.0, -2.42], "defect": {"change_in_formation_energy_meV": [180, 0, -172], "mean_distance_from_Zr_to_its_12_nearest_Cu_Å": [2.605, 2.618, 2.632]}}, "biaxial_strain_on_(1 1 1)": {"strain_%": [-2.0, -1.0, 0.0, 1.0, 2.0], "stress_GPa": [-7.39, -3.45, 0.0, 3.0, 5.59], "volume_change_per_unit_strain": 1.28, "defect": {"change_in_formation_energy_meV": [300, 149, 0, -150, -299], "mean_distance_from_Zr_to_its_12_nearest_Cu_Å": [2.596, 2.607, 2.618, 2.63, 2.643]}}, "uniaxial_stress_along_[1 0 0]": {"strain_%": [-1.0, 0.0, 1.0], "stress_GPa": [-0.84, 0.0, 0.92], "volume_change_per_unit_strain": 0.17, "defect": {"change_in_formation_energy_meV": [17, 0, -24], "mean_distance_from_Zr_to_its_12_nearest_Cu_Å": [2.617, 2.618, 2.62]}}}, "run_times": ["PBEsol relaxation, in the DFT code (108 atoms): 62 s on 16 vCPUs (AMD EPYC).", "PBEsol relaxation and search for lower states of the perfect supercell, in the DFT code, 2 runs (108 atoms): 97 to 229 s each on 16 vCPUs (AMD EPYC).", "PBEsol relaxation and search for lower states, in the DFT code, 2 runs (108 atoms): 153 to 218 s each on 16 vCPUs (AMD EPYC).", "PBEsol relaxations and searches for lower states under strain of the perfect supercell, in the DFT code, 3 runs (108 atoms): 188 to 778 s each on 16 vCPUs (AMD EPYC).", "PBEsol relaxations and searches for lower states under strain, in the DFT code, 3 runs (108 atoms): 343 to 1,916 s each on 16 vCPUs (AMD EPYC).", "r²SCAN relaxation and search for lower states of the perfect supercell, in the DFT code (108 atoms): 186 s on 16 vCPUs (AMD EPYC).", "r²SCAN relaxation and search for lower states, in the DFT code (108 atoms): 257 s on 16 vCPUs (AMD EPYC).", "RPBE relaxation and search for lower states of the perfect supercell, in the DFT code (108 atoms): 114 s on 16 vCPUs (AMD EPYC).", "RPBE relaxation and search for lower states, in the DFT code (108 atoms): 235 s on 16 vCPUs (AMD EPYC)."]}